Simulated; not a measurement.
{"formula": "CeRuIn5", "space_group": "P4/mmm", "property": "plasma frequency and Fermi velocity", "method": {"name": "r²SCAN", "program": "The DFT code and BoltzTraP2 26.3.1", "known_error": "In our tests on 28 metals, its plasma frequencies missed the measured ones by 13% in the median and were mostly too high, most of all in the magnets Fe and FeSn, at 1.7 and 2.6 times the measured."}, "notes": ["BoltzTraP2 interpolated the bands from 1080 irreducible k-points. The sums over the Fermi surface are at 300 K, without spin–orbit coupling. The plasma frequency is Drude's, unscreened. All electrons are taken to have one mean free path λ, which isn't calculated. Correlations that make electrons heavier are left out.", "These are the figures of the magnetic order that is given, and can change much with that order.", "Where Ce's 4f states lie at the Fermi level, their correlation can make the real velocity and plasma frequency far lower.", "The remaining notes are on the crystal's structure and ground state.", "r²SCAN leaves the 4f electron of trivalent Ce at the Fermi level, which can make an insulator a metal. A partly filled 4f shell has several states in r²SCAN, and a calculation can end in one that is up to 0.1 eV per atom above the lowest.", "r²SCAN can give a metal moments that are too large, or that the real one lacks, and can choose the wrong order."], "values": {"plasma_frequency_eV": 3.24, "rms_fermi_velocity_1e5_m_per_s": 4.65, "resistivity_times_mean_free_path_1e-16_ohm_m2": 23.1, "lowest_plasma_frequency_eV": 3.04, "highest_plasma_frequency_eV": 3.34, "resistivity_times_mean_free_path_along_best_axis_1e-16_ohm_m2": 21.6, "resistivity_times_mean_free_path_along_worst_axis_1e-16_ohm_m2": 26.7}, "structure": {"cell": {"a": 4.674, "c": 7.585}, "sites": [["Ce", "1a", 0, 0, 0], ["Ru", "1b", 0, 0, 0.5], ["In", "1c", 0.5, 0.5, 0], ["In", "4i", 0, 0.5, 0.3068]], "relaxed_in": "r²SCAN", "starting_structure": "a calculated one, made by putting other elements into a structure from the Materials Project or the Crystallography Open Database and relaxing it with the learned potential PET-OMat"}, "ground_state": {"method": "r²SCAN", "program": "dft", "energy_above_hull_meV_per_atom": 2, "magnetic_order": "antiferromagnetic"}, "notes_on_the_results": {"notes": ["The plasma frequency is 3.34 eV in the ab plane and 3.04 along c, with a root mean square of 3.24. On their own k-mesh, these sums have 0.44 states per eV and atom at the Fermi level.", "The resistivity times λ is 21.6 × 10⁻¹⁶ Ω m² in the ab plane and 26.7 along c, with a harmonic mean of 23.1."]}, "run_times": {"this_property": ["r²SCAN single point with band energies, 10 runs (14 atoms, 256 k-points, spin-polarised): from 18 s (bands at 32 k-points) to 2.5 min (bands at 320 k-points) on 16 vCPUs (Intel Xeon), summing to 13 min.", "BoltzTraP2, band interpolation and Boltzmann transport, 5 runs (14 atoms, 14 bands): from 3 s (70 irreducible k-points) to 13 s (1,080 irreducible k-points) on 4 vCPUs (AMD EPYC), summing to 30 s.", "Together these used 3.6 vCPU-hours."]}}